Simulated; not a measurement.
{"formula": "Ba3LaIrO6", "space_group": "R-3c", "property": "electric field gradients and quadrupole couplings", "method": {"name": "r²SCAN", "program": "dft", "known_error": "These runs use's own PAW data, which differ from the ground state's."}, "notes": ["The gradients are for atoms at rest. Vzz is the tensor's principal value of largest size. A coupling is the size of eQVzz/h, for the isotope's tabulated quadrupole moment Q (Stone, IAEA, INDC(NDS)-0833, 2021).", "Spin–orbit coupling is left out, which can move the gradients at and beside Ir. In our tests it moved some heavy elements' by next to nothing, and Bi's in Bi₂Se₃ by over half.", "The remaining notes are on the crystal's structure and ground state.", "In our tests on compounds of Rh, Ir, Pd, Pt or Au with oxygen or a halogen, the gap in r²SCAN was typically 30 to 50% narrower than HSE06's, which may itself be too wide.", "With spin–orbit coupling a gap in r²SCAN is usually too narrow, so it needn't be nearer the real one than the gap without."], "caution": "Some of these results are doubtful; see the notes after them.", "structure": {"cell": {"a": 10.362, "c": 11.957}, "sites": [["Ba", "18e", 0.3686, 0, 0.25], ["La", "6a", 0, 0, 0.25], ["Ir", "6b", 0, 0, 0], ["O", "36f", 0.0203, 0.174, 0.3932]], "relaxed_in": "r²SCAN", "starting_structure": "a guess, made by putting other elements into another crystal's structure, and relaxing or resizing it with learned potentials"}, "values": {"sites": {"Ba": {"Vzz_1e21_V_per_m2": -11.8, "asymmetry": 0.99, "isotope": "137Ba", "quadrupole_coupling_size_MHz": 67.5, "highest_NQR_line_MHz": 38.9}, "La": {"Vzz_1e21_V_per_m2": -39.6, "asymmetry": 0.0, "isotope": "139La", "quadrupole_coupling_size_MHz": 197, "highest_NQR_line_MHz": 42.3}, "Ir": {"Vzz_1e21_V_per_m2": 5.46, "asymmetry": 0.0, "Vzz_axis": "along c", "isotope": "191Ir", "quadrupole_coupling_size_MHz": 108, "highest_NQR_line_MHz": 53.8}, "O": {"Vzz_1e21_V_per_m2": 9.17, "asymmetry": 0.17, "isotope": "17O", "quadrupole_coupling_size_MHz": 5.68, "highest_NQR_line_MHz": 1.69}}}, "ground_state": {"method": "r²SCAN", "program": "dft", "energy_above_hull_meV_per_atom": 0, "magnetic_order": "none"}, "notes_on_the_results": {"notes": ["By Löwdin's projections in the DFT code, Ir's d orbitals hold 7.35 electrons, and dxy + dx²−y² − (dxz + dyz)/2 − dz² is +0.10, with z along the axis of Vzz. These counts move charge from anions to cations, so they compare only between sites with like neighbours, and to about 0.03 electron. A positive imbalance makes Vzz more positive, but uneven p orbitals, which aren't counted, often outweigh it.", "The gradient at Ir is less sure than the known error says.", "Where the asymmetry is near 1, Vzz's sign and axis say little."]}, "run_times": {"this_property": ["r²SCAN single point with electric field gradients (22 atoms, 112 k-points): 50 s on 4 vCPUs (Intel Xeon).", "r²SCAN single point (22 atoms, 112 k-points): 33 s on 4 vCPUs (AMD EPYC).", "Together these used 5.5 vCPU-minutes."]}}